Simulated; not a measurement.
{"formula": "C32H26CuN8O10", "space_group": "P-1", "property": "band gap", "method": {"name": "HSE06, without phonons or spin–orbit coupling", "program": "dft", "known_error": "In our tests on nine magnetic oxides of copper, HSE06's gap was always wider than the measured one, by 1.4 eV on average."}, "notes": ["The least direct gap is taken within one spin.", "Excitations within a partly filled d shell can absorb light far below this gap.", "Coordinates of k are in the reciprocal axes of the conventional cell.", "The remaining notes are on the crystal's structure and ground state.", "r²SCAN binds monovalent Cu in oxides too weakly against divalent Cu and the metal, by about 0.1 eV for each Cu atom in our test against measurement. So it makes Cu₂O unstable against CuO and Cu, though the real one is stable.", "r²SCAN+rVV10 can choose the wrong magnetic order, or give one to a crystal that really has none."], "caution": "The crystal's structure or ground state is in some doubt; see the notes after the results.", "values": {"band_gap_eV": 3.76, "gap_type": "between opposite spins", "valence_top_at": "Γ", "conduction_bottom_at": "zone-boundary point k = (0, 0.5, 0)", "least_direct_gap_eV": 3.8, "least_direct_gap_at": "zone-boundary point k = (0.5, 0, −0.5)", "sizes_of_the_largest_moments_within_atomic_spheres_μB": {"Cu": 0.74}}, "structure": {"cell": {"a": 7.876, "b": 10.017, "c": 11.179, "alpha": 107.95, "beta": 107.53, "gamma": 101.92}, "sites": [["Cu", "1a", 0, 0, 0], ["C", "2i", 0.0258, 0.7416, 0.7874], ["C", "2i", 0.0847, 0.1425, 0.8221], ["C", "2i", 0.1374, 0.6608, 0.4648], ["C", "2i", 0.2192, 0.3068, 0.0304], ["C", "2i", 0.234, 0.3805, 0.9473], ["C", "2i", 0.2926, 0.1848, 0.5598], ["C", "2i", 0.258, 0.8193, 0.5362], ["C", "2i", 0.2936, 0.8664, 0.9593], ["C", "2i", 0.3181, 0.7465, 0.8755], ["C", "2i", 0.3131, 0.0551, 0.5713], ["C", "2i", 0.367, 0.8235, 0.2622], ["C", "2i", 0.421, 0.1714, 0.3049], ["C", "2i", 0.4482, 0.3126, 0.6407], ["C", "2i", 0.3846, 0.692, 0.2721], ["C", "2i", 0.44, 0.891, 0.6318], ["C", "2i", 0.4782, 0.0462, 0.6568], ["O", "2i", -0.0307, 0.6303, 0.3884], ["O", "2i", 0.1786, 0.9172, 0.4998], ["O", "2i", 0.2122, 0.5651, 0.4848], ["O", "2i", 0.2649, 0.087, 0.2184], ["O", "2i", 0.466, 0.3156, 0.3433], ["N", "2i", 0.1106, 0.8619, 0.9035], ["N", "2i", 0.1247, 0.1582, 0.9506], ["N", "2i", 0.1476, 0.6698, 0.7675], ["N", "2i", 0.1484, 0.2743, 0.8163], ["H", "2i", -0.006, 0.9601, 0.2662], ["H", "2i", 0.1114, 0.5658, 0.6921], ["H", "2i", 0.1178, 0.2946, 0.7286], ["H", "2i", 0.1198, 0.2961, 0.282], ["H", "2i", 0.1626, 0.188, 0.4935], ["H", "2i", 0.2715, 0.3484, 0.1403], ["H", "2i", 0.2379, 0.8265, 0.1947], ["H", "2i", 0.2967, 0.4962, 0.9697], ["H", "2i", 0.2647, 0.5907, 0.2121], ["H", "2i", 0.393, 0.9539, 0.0548], ["H", "2i", 0.4399, 0.4172, 0.6348], ["H", "2i", 0.4396, 0.7109, 0.8832], ["H", "2i", 0.3941, 0.6288, 0.579]], "relaxed_in": "r²SCAN+rVV10", "starting_structure": "a measured one from the Crystallography Open Database"}, "ground_state": {"method": "r²SCAN+rVV10", "program": "dft", "energy_above_hull_meV_per_atom": 222, "band_gap_eV": 2.02, "magnetic_order": "ferromagnetic", "kind_of_order_is_decided_in_this_method": false}, "notes_on_the_results": {"notes": ["The valence top is in the majority spin, and the conduction bottom in the other.", "The remaining notes are on the crystal's structure and ground state.", "Its volume ends 5% smaller than in the measured structure from which it began. The calculation leaves out thermal and zero-point expansion.", "The magnetic order is undecided, since the lowest states are too close to rank with confidence. The spins lie 7.9 Å or more apart and hardly couple, so they would be paramagnetic at all but the lowest temperatures."]}, "run_times": {"this_property": ["HSE06 single point with band energies (77 atoms, 12 k-points, bands at 6 k-points, spin-polarised): 1.9 min on 32 vCPUs (Intel Xeon)."]}}